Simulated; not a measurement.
{"material": "LaAl₀.₅Sc₀.₅O₃/La₀.₅Y₀.₅Al₀.₅Sc₀.₅O₃ on La₀.₅Y₀.₅Al₀.₅Sc₀.₅O₃(001)", "family": "junctions of perovskite oxides", "design": {"substrate": "La0.5Y0.5Al0.5Sc0.5O3", "face": "001", "first": "LaAl0.5Sc0.5O3", "second": "La0.5Y0.5Al0.5Sc0.5O3"}, "junction": "LaAl₀.₅Sc₀.₅O₃/La₀.₅Y₀.₅Al₀.₅Sc₀.₅O₃ on La₀.₅Y₀.₅Al₀.₅Sc₀.₅O₃(001)", "structure": "perovskite", "substrate": "La₀.₅Y₀.₅Al₀.₅Sc₀.₅O₃", "face": "(001)", "method": {"program": "dft", "version": "0.2.0 for most permittivities and relaxations of superlattices", "settings": "PAW at 520 eV. Each layer is relaxed in r²SCAN as a strained bulk crystal. Its band edges are those of a dielectric-dependent hybrid, which is PBE0 with its share of exact exchange set once to the inverse of the layer's electronic permittivity in r²SCAN. r²SCAN adds the shifts from a finer k-mesh and from spin–orbit coupling. The potentials at the atoms of an r²SCAN superlattice line up the two layers, whose middles are held while the interfaces relax, and the barriers are the mean of its two interfaces'."}, "check_against_measurements": {"summary": "The barrier for holes was compared with five measured junctions (Schafranek et al., 2011; Treske et al., 2015; Baniecki et al., 2017; Kim et al., 2019; Hoffmann et al., 2026), which are too few for a verdict. Two of the five are photoemission values that their authors think 0.3 and 0.4 eV too small, and two more junctions were left out since laboratories disagree. Its mean error was 0.58 eV in a value, more than the measured values' mean size of 0.34 eV, and 0.43 eV in a change between two junctions, which beats predicting no change (0.73 eV) only through one of the five. Two barriers calculated as 1.1 eV were measured as 0.16 and 0.30 eV, and one calculated as −0.54 eV as 0.15 eV. HSE06, which hadn't been chosen beforehand, did better on the same five, with 0.37 eV in a value and 0.16 eV in a change. The barrier for electrons did worse than predicting no change, with a mean error of 1.2 eV on six junctions, whose values were derived from valence offsets and gaps, or from tunnelling fits that their authors call underestimates (Kim et al., 2017 and 2019; Cho et al., 2021). Alloys and the gaps are unchecked.", "properties": {"barrier for holes": {"bar": "missed, with too few cases, an error in a change of 0.43 eV, against a bar of 0.35 and 0.73 for predicting no change, and an error in a value of 0.58 eV, against a bar of 0.17", "least_change_taken_as_resolved": "0.75 eV"}}, "failed": {"barrier for electrons": "an error in a change of 0.83 eV, against a bar of 0.13 and 0.27 for predicting no change"}}, "warnings": "An alloy is one small ordered cell, the interfaces are undoped, and the atoms don't vibrate. Whether a layer could be grown, or would relax its strain, separate or take another structure, is untested. Each bulk layer keeps a centre of inversion, so a ferroelectric is calculated unpolarised. The superlattice's free planes can polarise. In five junctions with a titanate, barring their moves in the plane changed the r²SCAN line-up by up to 0.05 eV. Relaxed in the DFT code's r²SCAN, eleven alloys' lattice constants lay from 0.1% below to 0.8% above the interpolated ones, so an alloy's strains can be out by that much. Two B cations in equal amounts are in rock-salt order, whose gap may be far from a random alloy's. The layers share an AO plane at one interface and a BO₂ plane at the other, and the barriers are the mean of the two. Those planes leave no charge even where the cations' valences differ, so any electron gas is left out.", "definitions": "The barrier for electrons is the second layer's conduction edge less the first's, and that for holes is the first's valence edge less the second's. Of the four methods, the last is the result, and the only one that the check against measurements speaks of. The substrate only sets the lattice in the plane. Strain is positive under tension, against a lattice that in an alloy is interpolated linearly between calculated ones.", "barriers_from_the_first_layer_into_the_second_eV": {"r²SCAN": {"electrons": 0.031, "holes": -0.05}, "HSE06": {"electrons": 0.122, "holes": -0.043}, "dielectric-dependent hybrid": {"electrons": 0.149, "holes": 0.022}, "that hybrid with spin–orbit coupling": {"electrons": 0.148, "holes": 0.026}}, "calculated_alignment": "between straddling and staggered, as one barrier is under 0.1 eV", "layers": [{"material": "LaAl₀.₅Sc₀.₅O₃", "is_an_ordered_model_of_an_alloy": true, "strains_along_the_cell_vectors_in_the_plane_percent": [-1.28, -1.28], "principal_strains_in_the_plane_percent": [-1.28, -1.28], "strain_along_the_growth_percent": 1.16, "mean_bonds_A": {"Al–O": 1.909, "Sc–O": 2.069}, "mean_B_O_B_angles_degrees": {"in the plane": 158.1, "across the plane": 157.9}, "electronic_permittivity_r2scan": 4.55, "share_of_exact_exchange": 0.22, "orbitals_of_the_edges_r2scan": {"valence": {"O 2p": 0.968, "La 5p": 0.014, "La 5d": 0.008, "La 4f": 0.007}, "conduction": {"O 2p": 0.038, "Sc 3d": 0.348, "La 5d": 0.154, "La 4f": 0.454}}, "gap_eV": {"r²SCAN": 4.899, "HSE06": 6.103, "dielectric-dependent hybrid": 6.575, "that hybrid with spin–orbit coupling": 6.567}, "structure_before_relaxing_A": {"symbols": ["O", "O", "O", "O", "O", "O", "O", "O", "O", "O", "O", "O", "Al", "Sc", "Sc", "Al", "La", "La", "La", "La"], "cell": [[5.477, 0.0, 0.0], [0.0, 5.477, 0.0], [0.0, 0.0, 7.906869]], "positions": [[1.232325, 1.506175, -0.197673], [3.970825, 1.232325, 0.197673], [1.506175, 4.244675, -0.197673], [4.244675, 3.970825, 0.197673], [0.273848, 0.0, 1.976717], [2.464652, 2.7385, 1.976717], [1.232325, 1.506175, 4.151108], [3.970825, 1.232325, 3.755761], [1.506175, 4.244675, 4.151108], [4.244675, 3.970825, 3.755761], [-0.273848, 0.0, 5.930152], [3.012348, 2.7385, 5.930152], [0.0, 0.0, 0.0], [2.7385, 2.7385, 0.0], [0.0, 0.0, 3.953434], [2.7385, 2.7385, 3.953434], [2.7385, 0.0, 1.976717], [0.0, 2.7385, 1.976717], [2.7385, 0.0, 5.930152], [0.0, 2.7385, 5.930152]]}, "structure_after_relaxing_A": {"symbols": ["O", "O", "O", "O", "O", "O", "O", "O", "O", "O", "O", "O", "Al", "Sc", "Sc", "Al", "La", "La", "La", "La"], "cell": [[5.477, 0.0, 0.0], [0.0, 5.477, 0.0], [0.052743, 0.0, 7.937197]], "positions": [[1.197447, 1.476163, 7.638112], [4.01766, 1.155477, 0.300367], [1.512083, 4.321523, 7.63683], [4.332296, 4.000837, 0.299085], [0.396713, 0.054449, 1.907153], [2.368159, 2.792949, 2.061445], [1.305531, 1.583023, 4.268965], [3.909575, 1.262337, 3.669514], [1.620168, 4.214663, 4.267683], [4.224212, 3.893977, 3.668232], [5.13303, -0.054449, 6.030044], [3.161584, 2.684051, 5.875752], [0.0, -0.0, 0.0], [2.7385, 2.7385, -0.0], [0.026372, -0.0, 3.968598], [2.764872, 2.7385, 3.968598], [2.789827, -0.118715, 1.992043], [-0.024955, 2.619785, 1.976555], [2.739916, 0.118715, 5.945154], [0.077698, 2.857215, 5.960642]]}}, {"material": "La₀.₅Y₀.₅Al₀.₅Sc₀.₅O₃", "is_an_ordered_model_of_an_alloy": true, "strains_along_the_cell_vectors_in_the_plane_percent": [0.0, 0.0], "principal_strains_in_the_plane_percent": [0.0, 0.0], "strain_along_the_growth_percent": 0.41, "mean_bonds_A": {"Al–O": 1.923, "Sc–O": 2.085}, "mean_B_O_B_angles_degrees": {"in the plane": 151.4, "across the plane": 150.1}, "electronic_permittivity_r2scan": 4.33, "share_of_exact_exchange": 0.231, "orbitals_of_the_edges_r2scan": {"valence": {"O 2p": 0.96, "La 5p": 0.015, "La 5d": 0.01, "Y 4d": 0.009}, "conduction": {"O 2s": 0.018, "O 2p": 0.047, "Al 3p": 0.01, "Sc 3d": 0.425, "La 5d": 0.132, "La 4f": 0.231, "Y 4d": 0.135}}, "gap_eV": {"r²SCAN": 4.879, "HSE06": 6.182, "dielectric-dependent hybrid": 6.747, "that hybrid with spin–orbit coupling": 6.74}, "structure_before_relaxing_A": {"symbols": ["O", "O", "O", "O", "O", "O", "O", "O", "O", "O", "O", "O", "Al", "Sc", "Sc", "Al", "La", "Y", "La", "Y"], "cell": [[5.477, 0.0, 0.0], [0.0, 5.477, 0.0], [0.0, 0.0, 7.746]], "positions": [[1.232325, 1.506175, -0.193641], [3.970825, 1.232325, 0.193641], [1.506175, 4.244675, -0.193641], [4.244675, 3.970825, 0.193641], [0.273862, 0.0, 1.9365], [2.464638, 2.7385, 1.9365], [1.232325, 1.506175, 4.066641], [3.970825, 1.232325, 3.679359], [1.506175, 4.244675, 4.066641], [4.244675, 3.970825, 3.679359], [-0.273862, 0.0, 5.8095], [3.012362, 2.7385, 5.8095], [0.0, 0.0, 0.0], [2.7385, 2.7385, 0.0], [0.0, 0.0, 3.873], [2.7385, 2.7385, 3.873], [2.7385, 0.0, 1.9365], [0.0, 2.7385, 1.9365], [2.7385, 0.0, 5.8095], [0.0, 2.7385, 5.8095]]}, "structure_after_relaxing_A": {"symbols": ["O", "O", "O", "O", "O", "O", "O", "O", "O", "O", "O", "O", "Al", "Sc", "Sc", "Al", "La", "Y", "La", "Y"], "cell": [[5.477, 0.0, 0.0], [0.0, 5.477, 0.0], [0.064978, -0.034606, 7.777595]], "positions": [[1.107458, 1.551371, 7.374778], [3.962748, 1.100175, 0.315905], [1.579229, 4.342219, 7.461689], [4.43452, 3.891022, 0.402816], [0.435067, 0.209756, 1.858477], [2.193718, 2.772701, 2.027846], [1.234996, 1.64174, 4.318019], [3.873972, 1.209276, 3.547541], [1.668006, 4.233118, 4.230054], [4.306982, 3.800653, 3.459575], [5.106911, -0.244362, 5.919118], [3.34826, 2.669692, 5.749749], [-0.0, 0.0, 0.0], [2.7385, 2.7385, -0.0], [0.032489, -0.017303, 3.888797], [2.770989, 2.721197, 3.888797], [2.796899, -0.205103, 1.95123], [-0.052016, 2.478416, 1.920449], [2.745078, 0.170497, 5.826365], [0.116994, 2.963977, 5.857145]]}}], "superlattice": {"thicknesses_A": {"La₀.₅Y₀.₅Al₀.₅Sc₀.₅O₃": 21.4, "LaAl₀.₅Sc₀.₅O₃": 25.8}, "atoms_held": [1, 3, 6, 8, 11, 14, 17, 20, 23, 26, 29, 31, 34, 36, 39, 42, 45, 48, 51, 53, 56, 59, 63, 66, 70, 73, 76, 79, 82, 85, 89, 92, 95, 98, 102, 105, 108, 111, 115, 118], "structure_before_relaxing_A": {"symbols": ["O", "O", "O", "O", "O", "O", "O", "O", "O", "O", "O", "O", "O", "O", "O", "O", "O", "O", "O", "O", "O", "O", "O", "O", "O", "O", "O", "O", "O", "O", "O", "O", "O", "Al", "Al", "Al", "Sc", "Sc", "Sc", "Sc", "Sc", "Al", "Al", "Al", "La", "La", "La", "Y", "Y", "Y", "La", "La", "Y", "Y", "Y", "O", "O", "O", "O", "O", "O", "O", "O", "O", "O", "O", "O", "O", "O", "O", "O", "O", "O", "O", "O", "O", "O", "O", "O", "O", "O", "O", "O", "O", "O", "O", "O", "O", "O", "O", "O", "O", "O", "O", "Al", "Al", "Al", "Sc", "Sc", "Sc", "Sc", "Sc", "Sc", "Sc", "Al", "Al", "Al", "La", "La", "La", "La", "La", "La", "La", "La", "La", "La", "La", "La", "La"], "cell": [[5.477, 0.0, 0.0], [0.0, 5.477, 0.0], [0.350104, -0.095166, 47.184276]], "positions": [[1.392584, 1.490811, 46.78146], [1.107458, 1.551371, 7.374778], [1.172436, 1.516765, 15.152373], [4.027726, 1.065569, 8.0935], [4.092704, 1.030963, 15.871095], [1.864355, 4.281659, 46.868371], [1.579229, 4.342219, 7.461689], [1.644207, 4.307613, 15.239284], [4.499498, 3.856416, 8.180411], [4.564476, 3.82181, 15.958006], [0.435067, 0.209756, 1.858477], [0.500045, 0.17515, 9.636072], [0.565023, 0.140544, 17.413667], [2.193718, 2.772701, 2.027846], [2.258696, 2.738095, 9.805441], [2.323674, 2.703489, 17.583036], [1.234996, 1.64174, 4.318019], [1.299974, 1.607134, 12.095614], [1.364952, 1.572528, 19.873209], [3.873972, 1.209276, 3.547541], [3.93895, 1.17467, 11.325136], [4.003928, 1.140064, 19.102731], [1.668006, 4.233118, 4.230054], [1.732984, 4.198512, 12.007649], [1.797962, 4.163906, 19.785244], [4.306982, 3.800653, 3.459575], [4.37196, 3.766047, 11.23717], [4.436938, 3.731441, 19.014765], [5.106911, 5.232638, 5.919118], [5.171889, 5.198032, 13.696713], [3.34826, 2.669692, 5.749749], [3.413238, 2.635086, 13.527344], [3.478216, 2.60048, 21.304939], [0.0, 0.0, 0.0], [0.064978, 5.442394, 7.777595], [0.129956, 5.407788, 15.55519], [2.803478, 2.703894, 7.777595], [2.868456, 2.669288, 15.55519], [0.032489, 5.459697, 3.888797], [0.097467, 5.425091, 11.666392], [0.162445, 5.390485, 19.443987], [2.770989, 2.721197, 3.888797], [2.835967, 2.686591, 11.666392], [2.900945, 2.651985, 19.443987], [2.796899, 5.271897, 1.95123], [2.861877, 5.237291, 9.728825], [2.926855, 5.202685, 17.50642], [5.424984, 2.478416, 1.920449], [5.489962, 2.44381, 9.698044], [5.55494, 2.409204, 17.475639], [2.745078, 0.170497, 5.826365], [2.810056, 0.135891, 13.60396], [0.116994, 2.963977, 5.857145], [0.181972, 2.929371, 13.63474], [0.24695, 2.894765, 21.412335], [1.336579, 1.380996, 23.073601], [1.389322, 1.380997, 31.010798], [1.442065, 1.380996, 38.947995], [4.209535, 1.060311, 23.673053], [4.262278, 1.060311, 31.61025], [4.315021, 1.060311, 39.547447], [4.01766, 1.155477, 0.300367], [1.651215, 4.226356, 23.072319], [1.703958, 4.226356, 31.009516], [1.756701, 4.226356, 38.946713], [4.524171, 3.90567, 23.671771], [4.576914, 3.90567, 31.608968], [4.629657, 3.90567, 39.546165], [4.332296, 4.000837, 0.299085], [0.588588, -0.040717, 25.279839], [0.641331, -0.040717, 33.217036], [0.694074, -0.040717, 41.154233], [2.560034, 2.697783, 25.434131], [2.612777, 2.697783, 33.371328], [2.66552, 2.697783, 41.308525], [1.497406, 1.487857, 27.641651], [1.550149, 1.487857, 35.578848], [1.602892, 1.487857, 43.516045], [4.10145, 1.16717, 27.0422], [4.154193, 1.16717, 34.979397], [4.206936, 1.16717, 42.916594], [1.812043, 4.119496, 27.640369], [1.864786, 4.119496, 35.577566], [1.917529, 4.119496, 43.514763], [4.416087, 3.798811, 27.040918], [4.46883, 3.798811, 34.978115], [4.521573, 3.798811, 42.915312], [5.272162, 5.327384, 21.465533], [5.324905, 5.327384, 29.40273], [5.377648, 5.327385, 37.339927], [5.430391, 5.327384, 45.277124], [3.353459, 2.588884, 29.248438], [3.406202, 2.588885, 37.185635], [3.458945, 2.588885, 45.122832], [0.191875, 5.381834, 23.372686], [0.244618, 5.381834, 31.309883], [0.297361, 5.381834, 39.24708], [2.930375, 2.643334, 23.372686], [2.983118, 2.643334, 31.309883], [3.035861, 2.643334, 39.24708], [2.7385, 2.7385, 0.0], [0.218247, 5.381834, 27.341284], [0.27099, 5.381834, 35.278481], [0.323733, 5.381834, 43.215678], [2.956747, 2.643334, 27.341284], [3.00949, 2.643334, 35.278481], [3.062233, 2.643334, 43.215678], [2.981702, 5.263119, 25.364729], [3.034445, 5.263119, 33.301926], [3.087188, 5.263118, 41.239123], [5.64392, 2.524618, 25.349241], [5.696663, 2.524618, 33.286438], [5.749406, 2.524618, 41.223635], [2.879048, 0.023549, 21.380643], [2.931791, 0.023549, 29.31784], [2.984534, 0.023549, 37.255037], [3.037277, 0.023549, 45.192234], [0.269573, 2.762048, 29.333328], [0.322316, 2.762048, 37.270525], [0.375059, 2.762049, 45.207722]]}, "structure_after_relaxing_A": {"symbols": ["O", "O", "O", "O", "O", "O", "O", "O", "O", "O", "O", "O", "O", "O", "O", "O", "O", "O", "O", "O", "O", "O", "O", "O", "O", "O", "O", "O", "O", "O", "O", "O", "O", "Al", "Al", "Al", "Sc", "Sc", "Sc", "Sc", "Sc", "Al", "Al", "Al", "La", "La", "La", "Y", "Y", "Y", "La", "La", "Y", "Y", "Y", "O", "O", "O", "O", "O", "O", "O", "O", "O", "O", "O", "O", "O", "O", "O", "O", "O", "O", "O", "O", "O", "O", "O", "O", "O", "O", "O", "O", "O", "O", "O", "O", "O", "O", "O", "O", "O", "O", "O", "Al", "Al", "Al", "Sc", "Sc", "Sc", "Sc", "Sc", "Sc", "Sc", "Al", "Al", "Al", "La", "La", "La", "La", "La", "La", "La", "La", "La", "La", "La", "La", "La"], "cell": [[5.477, 0.0, 0.0], [0.0, 5.477, 0.0], [0.350104, -0.095166, 47.184276]], "positions": [[1.48081, 1.405308, 46.848365], [1.107458, 1.551371, 7.374778], [1.171712, 1.518384, 15.154385], [4.027726, 1.065569, 8.0935], [4.092013, 1.032555, 15.877257], [1.880412, 4.270886, 46.87045], [1.579229, 4.342219, 7.461689], [1.643763, 4.308861, 15.242031], [4.499498, 3.856416, 8.180411], [4.563104, 3.824392, 15.964071], [0.433915, 0.188411, 1.874323], [0.500045, 0.17515, 9.636072], [0.567249, 0.144083, 17.420353], [2.193812, 2.777426, 2.030355], [2.258696, 2.738095, 9.805441], [2.322008, 2.70917, 17.592444], [1.22786, 1.647422, 4.314352], [1.299974, 1.607134, 12.095614], [1.368136, 1.576548, 19.891654], [3.870495, 1.210082, 3.538427], [3.93895, 1.17467, 11.325136], [4.002256, 1.141069, 19.112154], [1.668384, 4.235763, 4.232465], [1.732984, 4.198512, 12.007649], [1.801777, 4.167648, 19.807522], [4.303187, 3.800741, 3.455937], [4.37196, 3.766047, 11.23717], [4.443274, 3.729438, 19.02855], [5.104358, 5.23219, 5.921181], [5.171889, 5.198032, 13.696713], [3.348232, 2.667099, 5.748234], [3.413238, 2.635086, 13.527344], [3.477164, 2.601196, 21.319749], [0.02397, -0.014423, 0.006524], [0.064978, 5.442394, 7.777595], [0.130257, 5.409545, 15.559367], [2.803478, 2.703894, 7.777595], [2.867009, 2.670803, 15.559472], [0.031279, 5.456081, 3.890342], [0.097467, 5.425091, 11.666392], [0.162924, 5.397712, 19.454811], [2.769165, 2.725627, 3.887165], [2.835967, 2.686591, 11.666392], [2.901191, 2.651274, 19.457964], [2.799953, 5.282561, 1.926763], [2.861877, 5.237291, 9.728825], [2.928802, 5.203218, 17.517949], [5.42481, 2.474152, 1.935795], [5.489962, 2.44381, 9.698044], [5.553011, 2.411793, 17.479907], [2.743369, 0.172504, 5.823312], [2.810056, 0.135891, 13.60396], [0.116639, 2.964489, 5.860461], [0.181972, 2.929371, 13.63474], [0.246496, 2.902732, 21.414037], [1.237755, 1.47239, 22.967583], [1.389322, 1.380997, 31.010798], [1.440965, 1.382265, 38.946579], [4.140159, 1.0119, 23.668003], [4.262278, 1.060311, 31.61025], [4.31389, 1.059855, 39.545191], [4.022468, 1.135224, 0.300992], [1.65021, 4.24569, 23.051863], [1.703958, 4.226356, 31.009516], [1.758096, 4.228605, 38.949431], [4.540635, 3.877587, 23.691354], [4.576914, 3.90567, 31.608968], [4.630259, 3.905312, 39.546247], [4.431987, 3.907339, 0.384625], [0.595971, -0.002399, 25.251975], [0.641331, -0.040717, 33.217036], [0.692199, -0.036457, 41.154707], [2.556304, 2.684124, 25.416904], [2.612777, 2.697783, 33.371328], [2.663701, 2.690232, 41.306268], [1.506386, 1.478439, 27.645118], [1.550149, 1.487857, 35.578848], [1.605955, 1.482202, 43.518402], [4.107539, 1.166987, 27.045305], [4.154193, 1.16717, 34.979397], [4.212021, 1.174922, 42.921706], [1.810976, 4.113693, 27.626891], [1.864786, 4.119496, 35.577566], [1.908754, 4.115312, 43.500575], [4.416261, 3.799881, 27.027923], [4.46883, 3.798811, 34.978115], [4.5094, 3.810768, 42.903078], [5.237589, 5.188541, 21.474957], [5.326887, 5.324001, 29.396336], [5.377648, 5.327385, 37.339927], [5.424643, 5.287363, 45.291125], [3.355161, 2.594188, 29.245636], [3.406202, 2.588885, 37.185635], [3.463148, 2.602621, 45.12494], [0.169968, 5.3931, 23.346479], [0.244618, 5.381834, 31.309883], [0.296844, 5.382827, 39.246886], [2.9349, 2.658112, 23.344602], [2.983118, 2.643334, 31.309883], [3.035845, 2.643312, 39.246867], [2.735214, 2.720119, 0.008747], [0.221126, 5.38164, 27.332323], [0.27099, 5.381834, 35.278481], [0.321736, 5.37989, 43.214985], [2.95851, 2.637667, 27.333316], [3.00949, 2.643334, 35.278481], [3.060541, 2.647136, 43.21411], [2.985935, 5.24673, 25.379369], [3.034445, 5.263119, 33.301926], [3.085649, 5.265402, 41.235252], [5.643622, 2.513668, 25.325279], [5.696663, 2.524618, 33.286438], [5.749475, 2.526348, 41.225375], [2.870994, 0.094466, 21.422391], [2.932634, 0.02096, 29.316066], [2.984534, 0.023549, 37.255037], [3.035545, 0.0341, 45.162241], [0.270087, 2.759465, 29.326903], [0.322316, 2.762048, 37.270525], [0.374517, 2.767882, 45.217411]]}}, "run_times": ["r²SCAN relaxation of a strained layer in the DFT code, 4 runs (20 atoms): 51 to 114 s each on 16 vCPUs (Intel Xeon).", "r²SCAN bands and permittivity of a strained layer in the DFT code, 2 runs (20 atoms): 72 to 135 s each on 16 vCPUs (AMD EPYC, Intel Xeon).", "r²SCAN, HSE06, dielectric-dependent hybrid and spin–orbit levels of a strained layer in the DFT code, 2 runs (20 atoms): 98 to 421 s each on 16 vCPUs (AMD EPYC, Intel Xeon).", "r²SCAN relaxation of the superlattice (120 atoms): 136 s on 16 vCPUs (AMD EPYC)."]}